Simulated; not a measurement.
{"formula": "Sc5Bi3", "space_group": "P6_3/mcm", "property": "Bader charges", "method": {"name": "r²SCAN, with Bader's analysis of the density", "program": "our DFT code", "known_error": "In our tests on over 100 crystals, our DFT code's and VASP's mean charges of an element differed by 0.01 e in the median, and by about 0.3 e at most, in perchlorates, where our DFT code's match a calculation with all the electrons."}, "notes": ["A Bader charge is not an oxidation state: in a salt it's usually smaller, and in an alloy it also counts how the atoms share the space.", "Our own script averages the atoms' charges, and gives any maximum of the density on a bond between two like atoms of a non-metal or metalloid to those atoms.", "Electrons between the atoms, as in an electride, count as an atom's unless the density has a maximum there.", "The values leave out spin–orbit coupling.", "The remaining notes are on the crystal's structure and ground state.", "r²SCAN can give a metal moments that are too large, or that the real one lacks, and can choose the wrong order."], "caution": "The crystal's structure or ground state is in some doubt; see the notes after the results.", "structure": {"cell": {"a": 8.642, "c": 6.017}, "sites": [["Sc", "4d", "1/3", "2/3", 0], ["Sc", "6g", 0.2432, 0, 0.25], ["Bi", "6g", 0.6138, 0, 0.25]], "relaxed_in": "r²SCAN", "starting_structure": "a calculated one from the Alexandria database"}, "values": {"mean_charges_e": {"Sc": 1.22, "Bi": -2.04}, "mean_basin_volumes_Å3": {"Sc": 15.1, "Bi": 39.8}}, "ground_state": {"method": "r²SCAN", "program": "our DFT code", "energy_above_hull_meV_per_atom": 23, "magnetic_order": "ferromagnetic", "kind_of_order_is_decided_in_this_method": false}, "notes_on_the_results": {"notes": ["The remaining notes are on the crystal's structure and ground state.", "The crystal lies 23 meV per atom above another structure of this formula, one from the Materials Project in space group Pnma.", "The magnetic order is undecided, since the lowest states are too close to rank with confidence."]}, "run_times": {"this_property": ["Our DFT code, r²SCAN single point with Bader charges (16 atoms, 288 k-points, spin-polarised): 78 s on 16 vCPUs (Intel Xeon)."]}}